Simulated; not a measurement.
{"material": "amorphous Hf₆₃Ti₁₉Al₁₈ oxide", "family": "amorphous high-κ oxides", "design": {"base": "Hf", "second": "Al", "second_percent": 18, "third": "Ti", "third_percent": 19, "fourth": null, "fourth_percent": 0, "nitrogen": 0}, "nominal_atomic_percent": {"Al": 6.19, "Hf": 21.65, "O": 65.64, "Ti": 6.53}, "method": "One cell of this glass, which learned potentials quenched from the melt and DFT then relaxed. One cell's values scatter about the glass's. Springs kept the hot anions from pairing. So fast a quench leaves more disorder than a real glass has, and the composition may really crystallise or unmix. VASP then calculated the cells in r²SCAN+rVV10 at one k-point, without spin. A cell counts as relaxed if no force is over 0.15 eV/Å. A learned potential proposes how the ions follow a strain or a field, and directions in which it slides are pinned. That can leave one cell's modulus a fifth too high. The moduli are Voigt's averages, an upper bound. Neighbours are counted within 1.32 times the cation's usual distance to its three nearest anions, and their means are over the cations. The mean bond length averages each kind of bond's median. The formation energy is from the elements' crystals and molecules, whose runs had their own cutoff and k-meshes, with no correction. The electrons' responses are plain r²SCAN's. The spectrum is of independent electrons on a finer mesh, with the empty bands raised by HSE06's shift. Tauc's line is fitted where α is 30,000 to 200,000 per cm, and no gap is given where it ends well below the cells' lowest transitions. The index is at 633 nm, from ε∞ in a finite field, with that spectrum's dispersion.", "check_against_measurements": {"summary": "Against measurements on dense films and bulk glasses of oxides and oxynitrides, this method's mean error, and its root-mean-square error in a change, were: density 1% low and 5% (45 cases); Young's modulus 18% low and 21% (29 cases); index 1% high and 3% (34 cases); dielectric constant κ 3% low and 37% (76 cases); Tauc gap 13% low and 23% (31 cases, and 1 with no value). Over amorphous materials of all sorts, they were 1% high and 2% for 50 bond lengths, and 1% high and 13% for 53 coordination numbers. No formation energy or thermal conductivity was compared.", "properties": {"density": {"bar": "met", "least_change_taken_as_resolved": "12%"}, "Young's modulus": {"bar": "missed, with an error in a change of 21% (23% among films), against a bar of 11% and 64% for predicting no change", "least_change_taken_as_resolved": "26%"}, "refractive index": {"bar": "missed, with an error in a change of 4.1% among films, against a bar of 3.5% and 19% for predicting no change", "least_change_taken_as_resolved": "7%"}, "dielectric constant κ": {"bar": "missed, with an error in a change of 37% (45% among films), against a bar of 15% and 90% for predicting no change", "least_change_taken_as_resolved": "57%"}, "Tauc gap": {"bar": "missed, with an error in a change of 23%, against a bar of 9% and 39% for predicting no change", "least_change_taken_as_resolved": "26%"}, "mean bond length": {"bar": "missed, with an error in a change of 2.7% among films, against a bar of 2% and 22% for predicting no change", "least_change_taken_as_resolved": "4%"}, "mean coordination number": {"bar": "missed, with an error in a change of 13% (15% among films), against a bar of 10% and 69% for predicting no change", "least_change_taken_as_resolved": "17%"}}}, "atoms_in_the_cell": {"Al": 6, "Hf": 22, "O": 65, "Ti": 6}, "density_g_per_cm3": 7.831, "youngs_modulus_gpa": 153.075, "mean_coordination": 6.147, "mean_bond_length_angstrom": 2.052, "formation_energy_ev_per_atom": -3.59, "bulk_modulus_gpa": 149.47, "shear_modulus_gpa": 57.577, "failures": [], "structure_from_the_learned_potential": {"cubic_cell_side_angstrom": 10.491, "positions_angstrom": {"Al": [[0.035, 9.374, 2.251], [4.236, 0.322, 1.592], [1.47, 7.82, 5.074], [1.916, 0.265, 4.066], [8.272, 7.439, 0.036], [0.611, 6.368, 1.755]], "Hf": [[9.203, 2.269, 3.443], [4.367, 9.341, 5.278], [6.761, 4.439, 9.375], [7.415, 10.047, 0.638], [1.64, 1.823, 0.978], [4.107, 2.369, 3.93], [6.71, 9.47, 7.571], [6.935, 1.95, 5.935], [1.128, 4.711, 9.094], [9.223, 4.215, 0.846], [1.281, 1.471, 7.487], [3.121, 7.673, 2.424], [3.681, 4.382, 1.409], [3.766, 3.545, 7.046], [5.029, 7.855, 10.393], [9.335, 7.304, 7.448], [2.092, 7.9, 8.014], [0.017, 9.905, 9.626], [9.118, 4.336, 6.396], [8.589, 7.063, 3.883], [8.935, 1.967, 8.659], [9.841, 9.975, 5.549]], "O": [[8.705, 0.337, 9.901], [1.129, 0.484, 5.699], [5.748, 6.475, 9.143], [0.015, 3.666, 4.399], [1.904, 10.064, 8.402], [5.1, 2.647, 5.823], [1.607, 6.12, 4.74], [0.153, 0.35, 3.44], [7.662, 8.828, 3.482], [5.796, 7.827, 6.51], [4.509, 2.439, 1.891], [2.713, 0.794, 2.526], [3.978, 9.02, 1.278], [9.25, 6.243, 5.542], [7.644, 2.841, 10.37], [4.707, 9.981, 7.27], [6.266, 10.365, 5.482], [2.351, 3.222, 2.696], [2.947, 8.119, 6.215], [6.833, 8.07, 0.87], [9.297, 8.719, 0.897], [0.24, 7.975, 8.986], [6.209, 1.947, 3.638], [2.359, 3.619, 0.053], [5.644, 4.117, 0.605], [0.736, 10.429, 0.937], [8.099, 8.171, 8.886], [1.835, 3.499, 7.66], [2.481, 6.059, 8.572], [5.136, 4.24, 8.275], [4.667, 5.376, 6.072], [2.781, 3.478, 5.179], [1.184, 8.004, 1.826], [5.911, 0.818, 0.959], [7.669, 3.33, 7.657], [4.451, 7.502, 3.967], [2.37, 8.992, 3.977], [5.916, 9.653, 9.518], [0.629, 1.51, 9.477], [9.804, 3.644, 9.51], [6.907, 6.021, 4.103], [8.074, 0.725, 2.248], [3.38, 0.792, 0.01], [8.07, 3.333, 5.007], [10.373, 2.698, 1.704], [8.064, 5.7, 10.42], [0.463, 8.239, 6.484], [3.496, 0.673, 4.924], [7.578, 5.767, 7.409], [10.288, 5.514, 7.728], [10.271, 8.434, 4.02], [0.294, 5.552, 0.292], [9.518, 5.998, 2.438], [3.594, 8.522, 9.166], [7.972, 3.49, 2.338], [8.365, 8.793, 6.362], [7.351, 0.885, 7.631], [2.124, 5.661, 2.351], [4.148, 6.433, 1.098], [8.487, 0.852, 4.872], [3.372, 1.623, 7.836], [4.545, 4.529, 3.362], [9.97, 0.168, 7.655], [5.13, 10.08, 3.196], [10.043, 2.613, 7.016]], "Ti": [[3.726, 0.027, 8.815], [5.189, 5.873, 4.365], [1.64, 4.426, 4.057], [6.854, 10.434, 3.671], [6.422, 2.564, 1.591], [5.806, 6.226, 7.318]]}}, "structure_relaxed_by_dft": {"cubic_cell_side_angstrom": 10.472, "positions_angstrom": {"Al": [[0.042, 9.36, 2.244], [4.217, 0.32, 1.598], [1.444, 7.832, 5.051], [1.903, 0.274, 4.054], [8.263, 7.41, 0.051], [0.601, 6.351, 1.755]], "Hf": [[9.173, 2.261, 3.43], [4.351, 9.339, 5.266], [6.76, 4.435, 9.341], [7.411, 10.012, 0.648], [1.636, 1.815, 0.956], [4.1, 2.38, 3.948], [6.704, 9.454, 7.565], [6.91, 1.972, 5.924], [1.127, 4.699, 9.075], [9.215, 4.186, 0.833], [1.275, 1.447, 7.469], [3.107, 7.641, 2.429], [3.693, 4.37, 1.401], [3.722, 3.594, 7.045], [5.022, 7.838, 10.387], [9.322, 7.27, 7.444], [2.105, 7.869, 7.984], [0.004, 9.855, 9.605], [9.127, 4.317, 6.355], [8.575, 7.069, 3.886], [8.92, 1.944, 8.634], [9.795, 9.956, 5.555]], "O": [[8.691, 0.337, 9.9], [1.117, 0.46, 5.684], [5.76, 6.456, 9.147], [0.016, 3.676, 4.392], [1.902, 10.029, 8.384], [5.071, 2.67, 5.846], [1.614, 6.14, 4.692], [0.136, 0.349, 3.426], [7.672, 8.848, 3.451], [5.766, 7.829, 6.515], [4.514, 2.433, 1.903], [2.703, 0.811, 2.527], [3.967, 8.999, 1.287], [9.248, 6.231, 5.531], [7.643, 2.829, 10.342], [4.704, 9.972, 7.273], [6.249, 10.338, 5.479], [2.351, 3.228, 2.691], [2.931, 8.128, 6.183], [6.827, 8.035, 0.885], [9.285, 8.704, 0.901], [0.274, 7.918, 8.981], [6.189, 1.943, 3.679], [2.366, 3.61, 0.043], [5.646, 4.096, 0.594], [0.747, 10.397, 0.927], [8.122, 8.174, 8.894], [1.799, 3.461, 7.653], [2.517, 5.989, 8.441], [5.136, 4.248, 8.248], [4.632, 5.387, 6.063], [2.767, 3.499, 5.179], [1.174, 7.985, 1.832], [5.896, 0.789, 0.984], [7.676, 3.338, 7.624], [4.449, 7.504, 3.962], [2.365, 8.99, 3.951], [5.937, 9.623, 9.517], [0.613, 1.48, 9.452], [9.811, 3.616, 9.485], [6.898, 6.027, 4.128], [8.047, 0.776, 2.242], [3.368, 0.79, 0.017], [8.054, 3.333, 4.976], [10.36, 2.69, 1.71], [8.067, 5.68, 10.382], [0.457, 8.223, 6.486], [3.471, 0.69, 4.935], [7.554, 5.78, 7.387], [10.252, 5.478, 7.718], [10.265, 8.418, 4.035], [0.303, 5.526, 0.294], [9.487, 6.0, 2.435], [3.604, 8.484, 9.136], [7.938, 3.494, 2.327], [8.331, 8.745, 6.339], [7.338, 0.886, 7.613], [2.125, 5.649, 2.322], [4.152, 6.411, 1.098], [8.459, 0.86, 4.869], [3.365, 1.631, 7.83], [4.528, 4.532, 3.359], [9.943, 0.138, 7.646], [5.096, 10.068, 3.21], [10.02, 2.57, 6.978]], "Ti": [[3.709, 0.037, 8.789], [5.172, 5.873, 4.361], [1.644, 4.427, 4.035], [6.82, 10.438, 3.669], [6.427, 2.553, 1.569], [5.781, 6.224, 7.313]]}}, "run_times": ["melt and quench on the learned potential PET-MAD-S 1.6 (with VASP's single points, to correct its pressure), 6 runs (96 to 102 atoms): 5,588 to 12,072 s each on 4 vCPUs (AMD EPYC).", "r²SCAN+rVV10 relaxation in VASP, 6 runs (96 to 102 atoms): 594 to 2,069 s each on 16 vCPUs (AMD EPYC, Intel Xeon).", "r²SCAN response to a field in VASP, 4 runs (96 to 102 atoms): 815 to 1,773 s each on 16 vCPUs (AMD EPYC, Intel Xeon).", "r²SCAN+rVV10 force constants in VASP, 4 runs (96 to 102 atoms): 577 to 1,248 s each on 16 vCPUs (AMD EPYC, Intel Xeon).", "r²SCAN+rVV10 elastic constants in VASP, 6 runs (96 to 102 atoms): 870 to 1,799 s each on 16 vCPUs (AMD EPYC, Intel Xeon).", "HSE06 levels in VASP, 4 runs (96 to 102 atoms): 182 to 347 s each on 16 vCPUs (AMD EPYC, Intel Xeon).", "r²SCAN optical spectrum in VASP, 4 runs (96 to 102 atoms): 507 to 1,001 s each on 16 vCPUs (AMD EPYC, Intel Xeon)."]}